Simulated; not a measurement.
{"formula": "Nb2VSe4", "space_group": "C2/m", "property": "surface energy and work function", "of": {"face": "(2 0 -1)", "termination": "Se, with Se at 0.30 Å and Nb at 0.58 Å beneath it as cut"}, "method": {"name": "r²SCAN on a slab", "program": "dft", "known_error": "In our r²SCAN tests on four faces of Fe and Ni, work functions were 0.25 to 1.0 eV too low, and Fe's mean surface energy matched measurement; other magnets' are untested."}, "notes": ["Those differ slightly, which adds to the error of any difference between the runs, and can by itself fail a check.", "The slab was started in the crystal's magnetic order, and no other was tried at the face.", "The surface stress is rough: in our test on one face of a metal, it went from 0.8 to 1.9 N/m with the mesh and the thickness.", "The moments are sizes, for each element's outermost atoms, however deep those lie. Each is within a sphere whose radius is about 0.4 of its atom's shortest bond, so a change in that bond at the face changes the value by that alone.", "The cut breaks 8.0 Nb–Se (2.87 Å) bonds per nm², for the two new faces together.", "The slab is bare and stoichiometric. A learned potential (PET-OMat) chose its cut and starting positions, from which r²SCAN relaxed it. A reconstruction may have been missed, and no other thickness was tried.", "The remaining notes are on the crystal's structure and ground state.", "Without a U, r²SCAN can turn an insulating sulfide or selenide with moments into a metal, as r²SCAN did GaV₄S₈ in our tests, though most such metals had no gap in HSE06 either.", "r²SCAN can give a metal moments that are too large, or that the real one lacks, and can choose the wrong order."], "caution": "Some of these results are doubtful; see the notes after them.", "values": {"surface_energy_J_per_m2": 0.33, "work_function_eV": 4.67, "tensile_surface_stress_averaged_over_directions_N_per_m": 1.0, "outer_atoms_move_out_from_slab_middle_A": {"Se": 0.01}, "moment_within_spheres_of_topmost_atoms_μB": {"V": 2.16}, "their_moment_within_spheres_in_the_crystal_μB": {"V": 2.12}}, "structure": {"cell": {"a": 13.822, "b": 3.533, "c": 6.338, "beta": 115.88}, "sites": [["Nb", "4i", 0.2563, 0, 0.321], ["V", "2a", 0, 0, 0], ["Se", "4i", 0.1024, 0, 0.447], ["Se", "4i", 0.3632, 0, 0.022]], "relaxed_in": "r²SCAN", "starting_structure": "a calculated one from the Materials Project", "slab": {"atoms": 28, "thickness_A": 11.2, "surface_cell": {"a": 7.07, "b": 7.27, "gamma": 75.8}}}, "ground_state": {"method": "r²SCAN", "program": "dft", "energy_above_hull_meV_per_atom": 16, "magnetic_order": "antiferromagnetic"}, "notes_on_the_results": {"notes": ["The atoms of so soft a crystal can stay where the learned potential left them, with forces under the limit, so the outer atoms' moves are unsure.", "The remaining notes are on the crystal's structure and ground state.", "In its magnetic order, a distortion shifts atoms by up to 0.01 Å, which is averaged out in the structure that is given."]}, "run_times": {"this_property": ["The learned potential PET-OMat, first guess at the structure, which DFT may not use (14 atoms): 9 s on 4 vCPUs (AMD EPYC).", "The learned potential PET-OMat, screening and relaxations of candidate slabs, 3 runs (at most 96 atoms): from 60 s (1 face) to 4.9 min (15 faces) on 16 vCPUs, summing to 7.2 min.", "r²SCAN relaxation in a fixed cell, 2 runs (spin-polarised, cell with vacuum, 6 steps): 88 s (28 atoms, 30 k-points) and 5.6 min (56 atoms, 18 k-points) on 16 vCPUs (AMD EPYC).", "r²SCAN relaxation in a fixed cell (56 atoms, 24 k-points, spin-polarised, cell with vacuum, 8 steps): 11 min on 32 vCPUs (AMD EPYC).", "r²SCAN single point, 5 runs (spin-polarised): from 52 s (28 atoms, 64 k-points, cell with vacuum) to 3.1 min (56 atoms, 40 k-points, cell with vacuum) on 16 vCPUs (AMD EPYC), summing to 10 min.", "r²SCAN single point, 2 runs (56 atoms, 40 k-points, spin-polarised, cell with vacuum): 5.8 to 8.5 min each on 32 vCPUs (AMD EPYC).", "r²SCAN relaxation in a fixed cell (56 atoms, 24 k-points, spin-polarised, cell with vacuum, 6 steps): 4.8 h on 16 vCPUs (AMD EPYC).", "Together these used 96 vCPU-hours.", "These runs were for 4 cuts of its faces together."]}}